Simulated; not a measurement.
{"material": "amorphous SiO₂/largely crystalline HfO₂ with an oxide layer of 50% In and 50% Nb", "family": "dipole layers between amorphous silica and largely crystalline hafnia", "design": {"dopant": "Nb", "codopant": "In", "share": 50}, "added_cations_1e14_per_cm2": {"In": 3.63, "Nb": 3.63}, "method": "Learned potentials made this structure. NEP89 quenched the two films, and PET-MAD relaxed them, and then, with every mass set to 25 u, melted the middle of the stack at 5000 K, held it at 3200 K for 4.5 ps, cooled it to 1400 K in 9 ps and then to 100 K, and relaxed it. r²SCAN at 500 eV (PAW, Γ point, dipole correction) then relaxed it for up to 12 steps, towards 0.12 eV/Å. Atoms tagged 0 stayed where the potentials put them, and those tagged 2 moved as one body. The undoped stacks' and crystalline oxides' values were calculated beforehand in the DFT code, with the same PAW files. A threshold shift is the vacuum step of a blank, which is the same stack with a layer of HfO₂, less this stack's.", "check_against_measurements": "This method missed its check: for six elements, differences between mean shifts were 0.32 V off, where 0.25 was allowed and predicting no change gives 0.44. That supports a large change's direction, and not its size. The other quantities are unchecked. No measured shift was compared for In. No measured shift was compared for Nb.", "limits": "There is no silicon channel, gate metal or fixed charge, and the layer was put at the interface by hand. The potentials have no explicit long-range electrostatics. PET-MAD's energies favour large dipoles more than r²SCAN's do, so it probably exaggerates differences between layers. The slab's free faces can set its gap. The melt's height is fixed by an assumed volume for each oxide, which the added thickness mostly repeats.", "note": "This is one small glass. Its step scatters from glass to glass by 0.6 to 1.2 V, depending on the layer, so only the mean of many is a prediction. A state's shares are as the DFT code divides it among the atoms, and another division would give other shares.", "zero_of_the_shifts": "The blank only adds HfO₂ to HfO₂, which should shift nothing, yet its vacuum step lies 0.26 ± 0.05 V from that of the stack with no layer, for an unknown cause. So the zero of these shifts is unsure by about that much, and those from the blank were mostly more negative than the measured ones. This layer's mean shift is negative from the blank and positive from the stack with no layer, so the calculation doesn't show which way it moves a threshold.", "threshold_shift_of_all_cells_V": {"mean": -0.036, "standard_error": 0.068, "cells": 126, "mean_from_the_stack_with_no_layer": 0.229}, "r2SCAN": {"vacuum_step_hafnia_less_silica_eV": 0.055, "slab_gap_eV": 2.115, "highest_filled_state_shares": {"O": 0.96, "Si": 0.0, "Hf": 0.04, "Nb": 0.0, "In": 0.0}, "lowest_empty_state_shares": {"O": 0.38, "Si": 0.02, "Hf": 0.01, "Nb": 0.5, "In": 0.1}, "threshold_shift_V": -1.982, "largest_force_left_eV_per_angstrom": 0.06, "dopants": {"In": {"effective_coordination_number": 4.54, "oxygen_bond_angstrom": 2.12, "share_of_its_oxygens_on_Si": 0.33, "share_of_its_oxygens_on_Hf": 0.56}, "Nb": {"effective_coordination_number": 4.43, "oxygen_bond_angstrom": 1.907, "share_of_its_oxygens_on_Si": 0.26, "share_of_its_oxygens_on_Hf": 0.63}}, "Si_O_Si_bridges": 42, "oxygens_on_one_Si": 12, "O_O_bonds": 0}, "structure_from_the_learned_potentials": {"cell_angstrom": [10.5, 10.5, 29.0], "elements": "O O O O Si O O Si Si Si O O Si O O O O Si Si O O O O O Si Si O Si O O O O O Si Si Si O Si Si Si Si O O O O O O Si O O O O O O O O O O Si Si Si O O Si O O Si O O O Si O O O O O Hf O O Hf O O O O Hf O O O O O O O Hf O Hf O Hf O O Hf O O Hf Hf Hf Hf O Hf Hf O O Hf O O Hf O O O O O O Hf Hf O Hf O O O O O Hf Hf Hf O O Hf O Hf O O Hf O O O O O O O Nb O Nb O O Nb Nb O O In In O In O In O O O O O", "tags": "101101000001100010010001011001010111111110001101100101011110111010010001211112222122122111112211122211121112211212122121211121121212222212211222111111111111111111111111", "positions_angstrom": [[3.727, 9.572, 11.691], [8.428, 9.501, 7.221], [1.277, 2.486, 9.486], [1.983, 6.378, 10.5], [6.46, 1.243, 5.745], [6.877, 6.365, 11.121], [7.334, 5.438, 5.462], [0.918, 10.482, 6.259], [5.293, 10.36, 7.99], [8.407, 6.592, 5.92], [3.147, 2.494, 5.828], [3.057, 5.562, 13.876], [7.362, 7.966, 11.023], [2.041, 4.934, 5.798], [6.105, 4.55, 7.712], [6.341, 0.931, 7.337], [5.121, 0.109, 9.571], [0.314, 2.493, 8.072], [7.405, 8.448, 7.917], [1.887, 9.609, 9.871], [0.814, 1.424, 6.982], [8.409, 8.034, 5.09], [5.873, 8.886, 7.528], [4.773, 5.352, 9.808], [0.693, 5.272, 6.666], [4.673, 2.94, 12.415], [5.576, 1.733, 11.738], [3.574, 0.929, 5.873], [9.287, 2.164, 8.465], [5.311, 2.739, 9.42], [3.861, 0.274, 7.349], [1.728, 0.887, 11.68], [2.281, 0.068, 5.361], [0.536, 9.37, 9.028], [3.98, 5.495, 15.193], [9.709, 2.84, 12.315], [0.16, 6.226, 12.924], [0.797, 6.501, 9.455], [8.961, 1.2, 9.73], [5.334, 5.75, 11.254], [2.136, 9.826, 11.462], [7.872, 6.982, 7.412], [10.147, 10.115, 5.311], [5.003, 0.852, 5.075], [8.732, 7.788, 11.881], [10.494, 7.907, 9.4], [0.218, 3.897, 7.331], [5.858, 1.422, 10.185], [3.257, 2.967, 11.533], [9.927, 5.966, 5.895], [1.153, 6.205, 7.894], [6.305, 8.935, 11.724], [7.592, 0.254, 5.085], [3.546, 6.825, 16.07], [3.555, 4.084, 7.839], [7.387, 1.029, 9.878], [1.366, 8.773, 12.431], [5.358, 4.422, 12.142], [1.782, 2.405, 11.086], [6.264, 4.364, 6.08], [4.84, 8.631, 12.355], [9.863, 10.383, 9.512], [10.028, 5.587, 10.145], [4.898, 4.13, 8.752], [9.344, 1.803, 11.17], [6.743, 2.852, 5.63], [3.355, 4.049, 6.213], [8.726, 4.156, 12.307], [0.94, 9.397, 7.463], [4.732, 4.597, 5.525], [8.635, 9.6, 5.612], [7.567, 8.44, 9.521], [4.504, 9.502, 22.11], [7.545, 4.125, 16.193], [2.112, 1.072, 15.781], [2.976, 4.128, 20.273], [5.794, 3.092, 15.759], [7.273, 0.756, 23.869], [1.975, 9.5, 21.903], [0.733, 2.502, 23.492], [7.272, 7.758, 23.881], [1.227, 7.966, 15.185], [7.272, 4.251, 23.875], [4.829, 4.256, 23.918], [1.497, 9.847, 16.325], [4.829, 7.75, 23.92], [4.508, 2.504, 22.104], [8.256, 7.938, 20.129], [8.416, 0.733, 20.357], [0.469, 2.776, 18.368], [3.553, 7.481, 20.215], [8.197, 10.166, 18.093], [5.978, 2.503, 23.498], [9.751, 9.502, 22.112], [1.928, 2.397, 19.801], [8.472, 6.697, 14.662], [6.54, 2.778, 19.862], [4.831, 0.755, 23.92], [7.224, 6.011, 21.92], [5.976, 9.502, 23.501], [5.484, 4.365, 19.892], [9.509, 2.143, 13.751], [4.508, 0.676, 18.319], [0.728, 6.003, 23.494], [9.553, 1.054, 18.702], [9.734, 6.986, 19.165], [0.154, 7.447, 17.46], [3.39, 7.753, 22.389], [5.972, 6.004, 23.501], [8.252, 2.897, 18.851], [0.489, 10.222, 17.963], [8.637, 7.754, 22.403], [4.814, 10.081, 16.575], [7.222, 9.504, 21.916], [1.503, 6.386, 16.628], [4.507, 6.005, 22.101], [10.085, 4.256, 23.923], [5.15, 6.335, 18.237], [2.026, 7.756, 23.867], [8.408, 6.08, 17.494], [9.753, 6.006, 22.108], [9.357, 4.096, 17.65], [7.21, 9.657, 19.74], [2.821, 9.192, 17.918], [3.393, 4.254, 22.386], [3.162, 0.634, 20.148], [5.429, 9.189, 18.924], [1.979, 2.505, 21.903], [3.049, 2.105, 18.162], [2.026, 4.25, 23.86], [1.644, 9.598, 19.723], [3.395, 0.753, 22.387], [8.641, 4.255, 22.401], [10.086, 0.754, 23.921], [9.755, 2.506, 22.109], [0.731, 9.5, 23.493], [3.694, 4.101, 16.04], [8.643, 0.754, 22.398], [2.026, 0.751, 23.857], [9.89, 5.044, 19.301], [4.617, 8.111, 17.472], [1.977, 6.009, 21.908], [10.084, 7.751, 23.925], [7.228, 2.509, 21.914], [4.484, 7.037, 11.885], [5.619, 5.321, 15.108], [10.322, 10.231, 15.177], [6.95, 1.388, 15.171], [3.918, 5.764, 19.551], [0.731, 3.3, 11.989], [9.309, 5.894, 11.821], [0.575, 4.596, 16.37], [2.488, 5.839, 18.29], [8.864, 1.017, 15.104], [7.314, 6.171, 15.982], [0.61, 8.009, 20.088], [4.771, 2.71, 13.992], [6.188, 9.748, 15.111], [9.829, 8.34, 14.299], [6.337, 7.795, 16.274], [1.962, 2.939, 16.572], [5.823, 0.952, 19.824], [2.198, 6.817, 12.52], [5.603, 2.261, 17.549], [8.117, 9.693, 14.416], [4.856, 8.745, 13.924], [0.578, 0.819, 20.137], [9.347, 1.906, 16.643]]}, "structure_after_r2SCAN": {"cell_angstrom": [10.5, 10.5, 29.0], "elements": "O O O O Si O O Si Si Si O O Si O O O O Si Si O O O O O Si Si O Si O O O O O Si Si Si O Si Si Si Si O O O O O O Si O O O O O O O O O O Si Si Si O O Si O O Si O O O Si O O O O O Hf O O Hf O O O O Hf O O O O O O O Hf O Hf O Hf O O Hf O O Hf Hf Hf Hf O Hf Hf O O Hf O O Hf O O O O O O Hf Hf O Hf O O O O O Hf Hf Hf O O Hf O Hf O O Hf O O O O O O O Nb O Nb O O Nb Nb O O In In O In O In O O O O O", "tags": "101101000001100010010001011001010111111110001101100101011110111010010001211112222122122111112211122211121112211212122121211121121212222212211222111111111111111111111111", "positions_angstrom": [[3.688, 9.587, 11.582], [8.428, 9.501, 7.221], [1.24, 2.5, 9.471], [1.878, 6.376, 10.532], [6.46, 1.243, 5.745], [6.841, 6.371, 11.126], [7.334, 5.438, 5.462], [0.918, 10.482, 6.259], [5.293, 10.36, 7.99], [8.407, 6.592, 5.92], [3.147, 2.494, 5.828], [2.779, 5.388, 13.634], [7.296, 8.004, 11.044], [2.041, 4.934, 5.798], [6.105, 4.55, 7.712], [6.341, 0.931, 7.337], [5.122, 0.102, 9.564], [0.314, 2.493, 8.072], [7.405, 8.448, 7.917], [1.83, 9.672, 9.822], [0.814, 1.424, 6.982], [8.409, 8.034, 5.09], [5.873, 8.886, 7.528], [4.77, 5.359, 9.781], [0.693, 5.272, 6.666], [4.544, 2.957, 12.331], [5.494, 1.75, 11.718], [3.574, 0.929, 5.873], [9.287, 2.164, 8.465], [5.288, 2.728, 9.388], [3.861, 0.274, 7.349], [1.728, 0.918, 11.665], [2.281, 0.068, 5.361], [0.49, 9.36, 9.009], [3.568, 5.35, 15.034], [9.607, 2.78, 12.244], [-0.108, 6.074, 12.804], [0.737, 6.487, 9.447], [8.935, 1.169, 9.694], [5.271, 5.75, 11.248], [2.105, 9.861, 11.407], [7.872, 6.982, 7.412], [10.147, 10.115, 5.311], [5.003, 0.852, 5.075], [8.663, 7.814, 11.904], [10.45, 7.9, 9.373], [0.218, 3.897, 7.331], [5.824, 1.428, 10.183], [3.186, 3.033, 11.393], [9.927, 5.966, 5.895], [1.153, 6.205, 7.894], [6.204, 8.929, 11.726], [7.592, 0.254, 5.085], [3.074, 6.704, 15.826], [3.555, 4.084, 7.839], [7.36, 1.083, 9.883], [1.3, 8.824, 12.334], [5.312, 4.41, 12.118], [1.711, 2.425, 11.071], [6.264, 4.364, 6.08], [4.714, 8.592, 12.295], [9.77, 10.328, 9.429], [9.926, 5.573, 10.03], [4.898, 4.13, 8.752], [9.405, 1.652, 11.144], [6.743, 2.852, 5.63], [3.355, 4.049, 6.213], [8.56, 4.029, 12.045], [0.94, 9.397, 7.463], [4.732, 4.597, 5.525], [8.635, 9.6, 5.612], [7.526, 8.439, 9.528], [3.976, 9.339, 21.833], [7.125, 4.011, 16.043], [1.659, 0.954, 15.506], [2.463, 3.97, 19.985], [5.406, 2.987, 15.672], [6.745, 0.593, 23.593], [1.447, 9.337, 21.627], [0.205, 2.339, 23.215], [6.744, 7.595, 23.604], [0.782, 7.804, 14.895], [6.744, 4.088, 23.599], [4.301, 4.093, 23.641], [1.08, 9.724, 16.058], [4.301, 7.587, 23.644], [3.98, 2.341, 21.828], [7.772, 7.783, 19.863], [7.915, 0.568, 20.075], [0.006, 2.633, 18.099], [3.126, 7.324, 19.89], [7.671, 10.026, 17.791], [5.45, 2.34, 23.222], [9.223, 9.339, 21.836], [1.424, 2.246, 19.533], [7.989, 6.577, 14.493], [6.054, 2.596, 19.554], [4.302, 0.592, 23.644], [6.696, 5.848, 21.644], [5.448, 9.339, 23.225], [5.001, 4.186, 19.679], [9.242, 2.147, 13.672], [4.012, 0.514, 18.17], [0.199, 5.84, 23.218], [9.053, 0.894, 18.433], [9.258, 6.829, 18.923], [-0.341, 7.297, 17.188], [2.861, 7.59, 22.112], [5.444, 5.84, 23.225], [7.826, 2.754, 18.636], [0.019, 10.102, 17.66], [8.108, 7.591, 22.126], [4.257, 9.941, 16.424], [6.694, 9.341, 21.64], [1.03, 6.237, 16.4], [3.978, 5.842, 21.825], [9.557, 4.093, 23.646], [4.687, 6.099, 17.97], [1.498, 7.593, 23.591], [7.932, 5.952, 17.346], [9.224, 5.843, 21.832], [8.92, 3.961, 17.441], [6.728, 9.494, 19.491], [2.294, 9.003, 17.692], [2.864, 4.091, 22.11], [2.649, 0.469, 19.884], [4.942, 9.03, 18.72], [1.451, 2.342, 21.627], [2.578, 1.951, 17.912], [1.498, 4.087, 23.584], [1.125, 9.459, 19.458], [2.866, 0.59, 22.11], [8.112, 4.092, 22.124], [9.558, 0.591, 23.644], [9.227, 2.343, 21.832], [0.203, 9.337, 23.217], [3.25, 3.972, 15.878], [8.115, 0.591, 22.122], [1.498, 0.588, 23.581], [9.492, 4.9, 19.071], [4.079, 7.913, 17.358], [1.448, 5.846, 21.631], [9.555, 7.588, 23.648], [6.7, 2.346, 21.638], [4.414, 7.016, 11.814], [5.203, 5.205, 15.004], [9.9, 10.112, 14.918], [6.543, 1.313, 15.052], [3.47, 5.566, 19.326], [0.638, 3.268, 11.998], [9.081, 5.798, 11.661], [0.107, 4.457, 16.115], [2.035, 5.714, 18.03], [8.463, 0.92, 14.882], [6.844, 6.078, 15.844], [0.127, 7.864, 19.818], [4.456, 2.673, 13.886], [5.809, 9.673, 15.161], [9.308, 8.21, 14.161], [5.887, 7.681, 16.202], [1.505, 2.807, 16.32], [5.323, 0.769, 19.66], [1.908, 6.871, 12.574], [5.186, 2.133, 17.463], [7.664, 9.623, 14.3], [4.601, 8.646, 13.855], [0.061, 0.67, 19.867], [8.894, 1.772, 16.43]]}, "run_times": ["melt and quench of 2 cells with the learned potential PET-MAD, 64 runs (168 atoms): 4,223 to 6,777 s each on 4 vCPUs (AMD EPYC).", "r²SCAN relaxation, 127 runs (168 atoms): 143 to 1,041 s each on 16 vCPUs (AMD EPYC, Intel Xeon).", "HSE06 single point, 4 runs (168 atoms): 606 to 761 s each on 16 vCPUs (AMD EPYC, Intel Xeon)."]}